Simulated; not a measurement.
{"formula": "Sc3AgO", "space_group": "Pm-3m", "property": "Bader charges", "method": {"name": "r²SCAN, with Bader's analysis of the density", "program": "our DFT code", "known_error": "In our tests on over 100 crystals, our DFT code's and VASP's mean charges of an element differed by 0.01 e in the median, and by about 0.3 e at most, in perchlorates, where our DFT code's match a calculation with all the electrons."}, "notes": ["A Bader charge is not an oxidation state: in a salt it's usually smaller, and in an alloy it also counts how the atoms share the space.", "Our own script averages the atoms' charges, and gives any maximum of the density on a bond between two like atoms of a non-metal or metalloid to those atoms.", "Electrons between the atoms, as in an electride, count as an atom's unless the density has a maximum there."], "values": {"mean_charges_e": {"Sc": 1.43, "Ag": -2.69, "O": -1.59}, "mean_basin_volumes_Å3": {"Sc": 12.2, "Ag": 36.0, "O": 11.9}}, "structure": {"cell": {"a": 4.388}, "sites": [["Sc", "3c", 0, 0.5, 0.5], ["Ag", "1a", 0, 0, 0], ["O", "1b", 0.5, 0.5, 0.5]], "relaxed_in": "r²SCAN", "starting_structure": "a calculated one from the Open Quantum Materials Database"}, "ground_state": {"method": "r²SCAN", "program": "our DFT code", "energy_above_hull_meV_per_atom": 38, "magnetic_order": "none"}, "notes_on_the_results": {"notes": ["The remaining notes are on the crystal's structure and ground state.", "The crystal lies 38 meV per atom above another structure of this formula, one from OQMD in space group I4/mcm."]}, "run_times": {"this_property": ["Our DFT code, r²SCAN single point with Bader charges (5 atoms, 11×11×11 k-mesh): 7 s on 4 vCPUs (AMD EPYC)."]}}